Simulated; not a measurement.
{"formula": "Zr2InSb2", "space_group": "P4/mbm", "property": "Mössbauer parameters", "of": {"nucleus": "121Sb"}, "method": {"name": "r²SCAN", "program": "dft", "known_error": "In our tests its isomer shifts missed 16 measured ones by 0.5 mm/s on average, and its quadrupole couplings missed 83 measured ones of various elements, three of them Sb's, by 10% in the median."}, "notes": ["The parameters are for atoms at rest. Velocities are for the γ ray of 37.13 keV. The coupling is eQVzz, for the ground level's tabulated quadrupole moment Q of −543 mb (Stone, IAEA, INDC(NDS)-0833, 2021).", "The isomer shift is against InSb, from the density at the nucleus by a straight line that is fitted to the measured shifts of 16 sites. In our tests that line put InSb itself at +0.47 mm/s, and not at zero. How well it ranks similar crystals hasn't been tested.", "Spin–orbit coupling is left out, which can move the gradients at and beside In and Sb. In our tests it moved some heavy elements' by next to nothing, and Bi's in Bi₂Se₃ by over half."], "structure": {"cell": {"a": 7.879, "c": 3.863}, "sites": [["Zr", "4g", 0.1469, 0.6469, 0], ["In", "2a", 0, 0, 0], ["Sb", "4h", 0.3498, 0.8498, 0.5]], "relaxed_in": "r²SCAN", "starting_structure": "a calculated one from the Alexandria database"}, "values": {"sites": {"Sb": {"isomer_shift_mm_per_s": 0.96, "quadrupole_coupling_mm_per_s": -4.36, "Vzz_1e21_V_per_m2": 9.94, "asymmetry": 0.13, "Vzz_axis": "at right angles to c"}}}, "ground_state": {"method": "r²SCAN", "program": "dft", "energy_above_hull_meV_per_atom": 105, "magnetic_order": "none"}, "notes_on_the_results": {"notes": ["By Löwdin's projections, Sb's valence shell holds 1.53 s and 3.57 p electrons, of which the p orbital along the axis of Vzz holds 1.15 electrons, and the two across it 1.21 each on average. These counts move charge from anions to cations, so they compare only between sites with like neighbours, and to about 0.03 electron. In our tests an imbalance of under 0.2 electron followed the gradient poorly. In a few test crystals an s electron was worth about −19 mm/s of shift, and a p electron +1."]}, "run_times": {"this_property": ["r²SCAN single point with electric field gradients, 2 runs (10 atoms): 12 s (792 k-points) and 22 s (1,664 k-points) on 16 vCPUs (Intel Xeon).", "r²SCAN single point (10 atoms, 400 k-points): 54 s on 4 vCPUs (Intel Xeon).", "Together these used 13 vCPU-minutes."]}}